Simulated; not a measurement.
{"formula": "Y2GaAs", "space_group": "Cmcm", "property": "optical response and colour of a metal", "method": {"name": "r²SCAN", "program": "dft", "known_error": "In our tests on 21 metals, its reflectance near 633 nm missed the measured one by 4 percentage points in the median, but by 19 to 28 in copper, TiN and AuAl₂, and in an earlier test by 38 in VN."}, "notes": ["The spectrum is that of independent particles, without local fields or spin–orbit coupling. The free electrons' damping isn't calculated, but taken as 0.1 eV. The transitions between bands are smeared by 0.1 eV, and their lifetimes, which would smooth peaks and dips, are left out.", "A reflectance is a flat surface's at normal incidence, and the colour is that of its mirror reflection in daylight. They and ε are means over polarisations. The film is free-standing and has that mean ε, and the sunlight is AM1.5G. The sphere is far smaller than the wavelength, and a value for a range is a mean over photon energy.", "The lowest plasmon is taken as the first energy at which ε₁ rises through zero with an ε₂ under 2, or under 5 if that zero is sharp. The strongest peak of energy loss can lie far higher. Over 8 eV ε₁ often grazes zero, so the plasmon can be many eV wide, and another zero could have counted. Its energy hasn't been tested against measurement."], "structure": {"cell": {"a": 4.209, "b": 22.798, "c": 4.091}, "sites": [["Y", "4c", 0, 0.0649, 0.25], ["Y", "4c", 0, 0.314, 0.25], ["Ga", "4c", 0, 0.4644, 0.25], ["As", "4c", 0, 0.188, 0.25]], "relaxed_in": "r²SCAN", "starting_structure": "a calculated one from the Alexandria database"}, "values": {"unscreened_plasma_energy_of_free_electrons_eV": 2.75, "least_unscreened_plasma_energy_over_polarisations_eV": 1.18, "polarisation_of_plasmon_and_onset": "along a", "lowest_plasmon_eV": 15.05, "interband_onset_eV": null, "reflectance_percent": {"450 nm": 40, "550 nm": 39, "633 nm": 40, "650 nm": 40}, "permittivity_at_633_nm": {"ε1": 7.4, "ε2": 13}, "interband_ε2": {"0.5 eV": 15, "0.75 eV": 8.2, "1 eV": 11, "1.25 eV": 8.6, "1.5 eV": 9.6, "2 eV": 13, "3 eV": 12, "5 eV": 8.0}, "colour_CIELAB": {"L*": 69, "a*": 0, "b*": -1, "C*": 1}, "sunlight_absorbed_by_an_opaque_piece_percent": 59, "daylight_through_a_10_nm_film_percent": 34, "width_of_hyperbolic_range_eV": 0.18, "absorption_of_a_small_sphere_in_water_um2_per_um3": {"400 to 700 nm": 13, "700 to 1350 nm": 6.9}, "mean_interband_ε2_from_800_to_2500_nm": 10}, "ground_state": {"method": "r²SCAN", "program": "dft", "energy_above_hull_meV_per_atom": 15, "magnetic_order": "none"}, "notes_on_the_results": {"notes": ["The free electrons' plasma energy is 2.75 eV (3.3 along a, 1.2 along b and 3.2 along c). The plasmon is given for light polarised along a, where the crystal conducts best. That polarisation's ε₁ first rises through zero at 1.16 eV, but with an ε₂ of 6.8 that is too damped to count as a plasmon. The lowest zero that is sharp, or has little loss, is the plasmon at 15.05 eV.", "Up to 8 eV, the mean ε₂ of the transitions between bands has local peaks of 15 at 0.5 eV, 12 at 1.1 eV, 14 at 1.9 eV and 10 at 4.1 eV. For light polarised along a, the ε₂ of the transitions between bands is already over 1 at 0.3 eV, the lowest energy that is looked at, so no onset is given. A clear window, in which it stays under 1 just above the plasmon, is looked for only where the plasmon lies under 5 eV.", "At 633 nm, by axis, ε is 8.3 + 8.4i along a, 7.5 + 21i along b and 6.5 + 10i along c. Depending on the polarisation, it reflects 34% along a, 51% along b and 37% along c, a contrast of 17 points.", "Between 0.5 and 5 eV, a small sphere of it in water absorbs with its most prominent peak at 1.24 eV, where its cross-section for each volume is 8.2 μm² per μm³ and ε is 1.3 + 6.0i for the polarisation that absorbs most. By 5 eV that cross-section has risen further, to 48. The sphere's plasmon needs ε₁ near −3.5 and a small ε₂.", "From 0.67 eV to 0.85 eV the crystal is hyperbolic: ε₁ is negative for one polarisation and positive for another, and in both larger in size than ε₂. The loss matters least at 0.76 eV, where ε is −16 + 13i along a, 17 + 5.6i along b and −0.15 + 10i along c. Its lower end is set by the negative ε₁, and just beyond it ε is −23 + 24i along a. Its upper end is set by the negative ε₁, and just beyond it ε is −8.9 + 9.1i along a."]}, "run_times": {"this_property": ["r²SCAN single point with independent-particle optics (8 atoms, 280 k-points, 140-point k-mesh for the optics, 127 bands, k·p interpolation between the k-points): 89 s on 4 vCPUs (AMD EPYC)."]}}